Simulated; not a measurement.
{"formula": "NiWO4", "space_group": "P2/c", "property": "the electronic and static permittivities, Born charges and optical vibrations at Γ", "method": {"name": "the dielectric response, starting from the crystal as relaxed in PBE+D3", "program": "our DFT code", "run_in": "PBE+D3", "as_run": ["Our DFT code calculated the response to a field and the vibrations at Γ by perturbation theory in PBE+D3, for the relaxed crystal, in its magnetic order."], "by_quantity": ["birefringence: PBE+D3, of the electrons alone, at long wavelengths; in size", "refractive index: PBE+D3, of the electrons alone, at long wavelengths"], "in_general": "Perturbation theory gives the electronic permittivity and, except in most magnets, the Born charges. Where it can't take the ground state's functional, another stands in. Harmonic vibrations give the ions' part. Against measurements, r²SCAN's electronic permittivity was typically 5% off (HSE06's 2%), at worst 31% high or 66% low, and the top frequency 3%. Across 120 crystals, r²SCAN's static permittivity was typically 4% off below 20, and 21% above. Our DFT code gives the electrons' response and force constants. A repeat uses VASP. Our own scripts take slopes where runs give only forces or Berry phases, impose symmetry and sum rules, find the modes, and apply Gonze and Lee's formulas.", "caveats": ["In our tests r²SCAN's ε∞ was 7% above measurement in GaAs, but 29% in Cu₂O, whose band edge has d states."]}, "notes": ["Our DFT code calculated the response to a field and the vibrations at Γ by perturbation theory in PBE+D3, for the relaxed crystal, in its magnetic order."], "caution": "Some of these results are doubtful; see the notes after them.", "structure": {"cell": {"a": 4.568, "b": 5.674, "c": 4.922, "beta": 89.86}, "sites": [["Ni", "2e", 0, 0.155, 0.25], ["W", "2f", 0.5, 0.6786, 0.25], ["O", "4g", 0.2397, 0.121, 0.5937], ["O", "4g", 0.2767, 0.3911, 0.0705]], "relaxed_in": "PBE+D3", "starting_structure": "a measured one from the Crystallography Open Database"}, "values": {"electronic_permittivity": 8.64, "static_permittivity": 19.6, "refractive_index": 2.939, "birefringence": 0.205, "lowest_optical_vibration_at_Γ_in_cm⁻¹": 97, "highest_vibration_at_Γ_without_the_longitudinal_shift_in_cm⁻¹": 824, "highest_vibration_at_Γ_with_the_longitudinal_shift_in_cm⁻¹": 824}, "notes_on_the_results": {"notes": ["Electronic permittivity ε∞, with the ions held: 8.20 along b, and from 8.29 to 9.42 in the plane of a and c, with a mean of 8.64. Well below the gap and above the vibrations, the mean gives a refractive index of 2.939, and the birefringence is 0.205. In PBE+D3, whose gaps are usually too narrow, the least direct gap is only 1.24 eV, so the index and the figures that follow from it may be too large. In our tests r²SCAN's ε∞ was 7% above measurement in GaAs, but 29% in Cu₂O, whose band edge has d states.", "Born charges in e, as means over directions: Ni +2.39 (principal values +2.07, +2.28 and +2.81), W +6.97 (principal values +5.99, +6.72 and +8.19), O1 −2.19 (principal values −4.33, −1.42 and −0.82), O2 −2.49 (principal values −3.99, −2.51 and −0.97).", "Static permittivity, with the ions free and the cell held: 16.7 along b, and from 17.1 to 25.0 in the plane of a and c, with a mean of 19.6. Of the 11.0 that the ions add to the mean, 2.13 comes from the vibration at 254 cm⁻¹ (kinetic energy 66% O, 18% Ni and 17% W), 1.52 from that at 319 cm⁻¹ (85% O and 11% W) and 1.44 from that at 308 cm⁻¹ (67% O and 31% Ni). The lowest vibration that adds 0.1 or more is at 178 cm⁻¹ (48% Ni, 26% O and 26% W), and adds 0.67. The polar vibrations' mean frequency, weighted by what each adds and taken over inverse squares, is 295 cm⁻¹.", "Optical vibrations at Γ, without the longitudinal shift, run from 97 to 824 cm⁻¹, and number 33. The lowest one's kinetic energy is 89% W, and the highest one's 97% O. With the field that a long polar wave brings, the highest frequency in any direction is 824 cm⁻¹."], "on_the_method": {"caveats": ["In PBE+D3, whose gaps are usually too narrow, the least direct gap is only 1.24 eV, so the index and the figures that follow from it may be too large."]}}, "run_times": {"this_calculation": ["Our DFT code, PBE+D3 DFPT Γ-point phonons, permittivity and Born charges with their ground state (24 atoms, 96 k-points, 384-point k-mesh for the field's response in a reduced basis, spin-polarised): 43 min on 16 vCPUs (AMD EPYC)."]}}